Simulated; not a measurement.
{"formula": "AgMoO3F", "space_group": "P2_1/m", "property": "spin–orbit splittings at the band edges", "method": {"name": "r²SCAN with spin–orbit coupling", "program": "dft", "known_error": "In our tests on 11 semiconductors with no atom heavier than tellurium, r²SCAN's split-off energies were typically 5% under the measured ones (in Carrier and Wei, arXiv:cond-mat/0403409), while its gaps are usually too narrow, and its spin splittings have had only one test against measurement (Sakano et al., arXiv:1205.3005)."}, "notes": ["The bands, and so the gap, were made self-consistent with spin–orbit coupling, with no atom moved.", "The crystal has an inversion, which with time reversal keeps every level twofold, so no band's spins are split.", "Coordinates of k are in the reciprocal axes of the conventional cell.", "The remaining notes are on the crystal's structure and ground state.", "r²SCAN puts Cu's and Ag's filled d levels too high, so such a compound's gap is typically 0.8 to 1.5 eV too narrow, and can close."], "caution": "The crystal's structure or ground state is in some doubt; see the notes after the results.", "structure": {"cell": {"a": 6.751, "b": 3.692, "c": 7.683, "beta": 117.95}, "sites": [["Ag", "2e", 0.0843, 0.25, 0.1806], ["Mo", "2e", 0.4271, 0.25, 0.7841], ["O", "2e", 0.2874, 0.25, 0.5348], ["O", "2e", 0.5695, 0.25, 0.1394], ["O", "2e", 0.7096, 0.25, 0.8331], ["F", "2e", 0.1407, 0.25, 0.8147]], "relaxed_in": "r²SCAN", "starting_structure": "a guess, made by putting other elements into another crystal's structure, and relaxing or resizing it with learned potentials"}, "values": {"r²SCAN_gap_without_the_coupling_eV": 2.12, "r²SCAN_gap_with_the_coupling_eV": 2.06, "valence_top_at": "near k = (0.5, 0.08, −0.5)", "conduction_bottom_at": "zone-boundary point k = (0.5, 0, 0)", "valence_spin_splitting_meV": 0, "valence_spin_splitting_coefficient_α_eV_Å": 0, "conduction_spin_splitting_meV": 0, "conduction_spin_splitting_coefficient_α_eV_Å": 0}, "ground_state": {"method": "r²SCAN", "program": "dft", "energy_above_hull_meV_per_atom": 0, "magnetic_order": "none"}, "notes_on_the_results": {"notes": ["Without the coupling, neither edge is a threefold level that lies clear of the other bands, so no split-off energy is given.", "The remaining notes are on the crystal's structure and ground state.", "The crystal's relaxation moved far from the starting structure."]}, "run_times": {"this_property": ["r²SCAN+SOC single point with band energies (12 atoms, 54 k-points, with a search for the band edges over many further k-points): 9 s on 16 vCPUs (AMD EPYC)."]}}